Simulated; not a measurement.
{"formula": "VS2", "space_group": "P-6m2", "property": "Bader charges", "method": {"name": "r²SCAN+rVV10, with Bader's analysis of the density", "program": "our DFT code", "known_error": "In our tests on over 100 crystals, our DFT code's and VASP's mean charges of an element differed by 0.01 e in the median, and by about 0.3 e at most, in perchlorates, where our DFT code's match a calculation with all the electrons."}, "notes": ["A Bader charge is not an oxidation state: in a salt it's usually smaller, and in an alloy it also counts how the atoms share the space.", "Our own script averages the atoms' charges, and gives any maximum of the density on a bond between two like atoms of a non-metal or metalloid to those atoms.", "The remaining notes are on the crystal's structure and ground state.", "Without a U, the gap in r²SCAN+rVV10 of a compound with moments on an open d shell can be several times too narrow.", "r²SCAN+rVV10 can choose the wrong magnetic order, or give one to a crystal that really has none."], "caution": "The crystal's structure or ground state is in some doubt; see the notes after the results.", "structure": {"cell": {"a": 3.171, "c": 6.604}, "sites": [["V", "1a", 0, 0, 0], ["S", "2h", "1/3", "2/3", 0.2244]], "relaxed_in": "r²SCAN+rVV10", "starting_structure": "a calculated one from the Alexandria database"}, "values": {"mean_charges_e": {"V": 1.52, "S": -0.76}, "mean_basin_volumes_Å3": {"V": 8.8, "S": 24.4}}, "ground_state": {"method": "r²SCAN+rVV10", "program": "our DFT code", "energy_above_hull_meV_per_atom": 35, "magnetic_order": "antiferromagnetic"}, "notes_on_the_results": {"notes": ["The remaining notes are on the crystal's structure and ground state.", "Another structure of this formula, one from the Materials Project in space group P6_3/mmc, lies 21 meV per atom below the crystal."]}, "run_times": {"this_property": ["Our DFT code, r²SCAN+rVV10 single point with Bader charges (6 atoms, 2,205 k-points, spin-polarised): 29 s on 16 vCPUs (AMD EPYC)."]}}